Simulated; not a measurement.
{"formula": "Ca4LaGa5", "space_group": "P4/mmm", "property": "orbital make-up of the electronic states", "method": {"name": "r²SCAN, with Löwdin's projections of the states", "program": "our DFT code", "known_error": "In our tests on 61 crystals, our DFT code and VASP agreed within 0.05 eV on a centre and 1 point on a share nine times in ten, but another choice of orbitals often changes a share by 10 to 60% of itself, and typically moves a centre by 0.1 eV, or by 0.3 for an early metal's d and 0.7 for a metal's p."}, "notes": ["Our DFT code projects the states on free atoms' orbitals, made orthogonal by Löwdin's method, and our own script averages over energy, so counts and shares are approximate.", "A shell's centre is the mean energy of the middle 80% of its filled states, over all its element's atoms, and its marks are the means around their 10% and 90% points. Its count includes its share of the bonds, so a formally empty shell has one too.", "Energies are from the Fermi level, and states are counted down to −12 eV, or −17 for La 5d, Ga 4s and Ga 4p. A shell may have gaps between its marks, so its centre is a mean and needn't be a level. Weight in a distant band can pull a mark far out, and the centre too.", "Densities of states are of both spins, and are converged to about 5%, except beside narrow peaks and in dips. Those at the Fermi level are averaged over about 0.1 eV, so beside a steep edge they take in its tail.", "The rest of the states lies in shells that aren't named, such as most elements' outer s, or in no orbital, as between the atoms. Most metals' empty p shells aren't projected on, so their neighbours' counts and shares take in part of that weight.", "The empty d shell of Ca is projected on for the shares, and not for the counts.", "The d shells of Ca and La are wide enough to take in part of the neighbours' states, so their weight in the filled states and at the Fermi level can be too high.", "The f shell of La is empty in the free atom, so its count is mixed in from other states, and its weight in the filled states and at the Fermi level depends much on the projection."], "values": {"filled_shells": {"La 5d": {"electrons_per_atom": 2.2, "centre_eV": -2.0, "lower_mark_eV": -5.9, "upper_mark_eV": -0.2}, "La 4f": {"electrons_per_atom": 0.2, "centre_eV": -1.01, "lower_mark_eV": -3.7, "upper_mark_eV": -0.1}, "Ga 4s": {"electrons_per_atom": 1.5, "centre_eV": -5.86, "lower_mark_eV": -7.0, "upper_mark_eV": -3.3}, "Ga 4p": {"electrons_per_atom": 2.5, "centre_eV": -1.45, "lower_mark_eV": -4.0, "upper_mark_eV": -0.4}}, "states_at_the_fermi_level_per_eV_per_atom": 0.5, "mean_states_per_eV_per_atom_in_ranges_from_the_fermi_level": {"−1.5 to 0 eV": 0.64, "−0.3 to 0 eV": 0.58, "0 to 0.3 eV": 0.45, "0 to 1.5 eV": 0.51}, "shares_at_the_fermi_level_percent": {"Ga 4p": 50, "Ca 3d": 24, "La 5d": 16, "Ga 4s": 4, "La 4f": 2, "the rest": 4}, "states_at_the_fermi_level_per_eV_per_atom_of_its_element": {"Ca 3d": 0.3, "La 5d": 0.82, "La 4f": 0.11, "Ga 4s": 0.039, "Ga 4p": 0.5}}, "structure": {"cell": {"a": 3.675, "c": 18.364}, "sites": [["Ca", "2g", 0, 0, 0.2053], ["Ca", "2g", 0, 0, 0.4014], ["La", "1a", 0, 0, 0], ["Ga", "1d", 0.5, 0.5, 0.5], ["Ga", "2h", 0.5, 0.5, 0.1067], ["Ga", "2h", 0.5, 0.5, 0.3023]], "relaxed_in": "r²SCAN", "starting_structure": "a calculated one from the Alexandria database"}, "ground_state": {"method": "r²SCAN", "program": "our DFT code", "energy_above_hull_meV_per_atom": 81, "magnetic_order": "none"}, "notes_on_the_results": {"notes": ["Within 1.5 eV of the Fermi level the density of states, per eV and atom and averaged over about 0.1 eV, is highest (0.90) at −1.45 eV. It stays above half of that from −2.18 to +0.13 eV, which reaches beyond those 1.5 eV. Within 1.5 eV of the Fermi level it is lowest (0.43) at +0.75 eV."]}, "run_times": {"this_property": ["Our DFT code, r²SCAN single point with density of states, 2 runs (10 atoms, 300 k-points, 1,296-point k-mesh for the density of states): 21 s each on 16 vCPUs (AMD EPYC).", "Of these, the runs added for the analysis of the shells (methods run: r²SCAN) used 5.6 vCPU-minutes.", "Of these, the runs added for the analysis of the Fermi level (methods run: r²SCAN) used 5.6 vCPU-minutes.", "A calculation may also rest on runs that weren't added for it."]}}